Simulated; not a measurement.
{"formula": "NaMn(CN)3", "space_group": "R-3", "property": "surface energy and band edges", "of": {"face": "(1 1 -2 0)", "termination": "N (out of CN2), with C at 0.83 Å, N at 0.96 Å, CN (out of CN2) at 1.45 Å, C at 1.75 Å, Na2Mn2 at 2.36 Å, C at 2.96 Å and CN2 at 3.26 Å beneath it as cut"}, "method": {"name": "r²SCAN on a slab, with HSE06 for the band edges that are marked so", "program": "dft", "known_error": "Magnets with a gap are untested, and on ten faces of other crystals ionisation energies were on average 0.8 eV too low in r²SCAN and 0.4 eV off in HSE06, and up to 1.7 and 1.1 too low."}, "notes": ["The slab was started in the crystal's magnetic order, and no other was tried at the face.", "The moments are sizes, for each element's outermost atoms, however deep those lie. Each is within a sphere whose radius is about 0.4 of its atom's shortest bond, so a change in that bond at the face changes the value by that alone.", "The cut isn't flat, but goes round some atoms.", "The slab's atoms weren't shaken in DFT, so any distortion that orders the orbitals at the face may have been missed. In our tests with a U on six faces whose ions have a choice of orbitals, shaking lowered two surface energies, by 12 and 23%.", "The slab is bare and stoichiometric. A learned potential (PET-OMat) chose its cut and starting positions, from which r²SCAN relaxed it, with its middle held. A reconstruction may have been missed.", "The remaining notes are on the crystal's structure and ground state.", "r²SCAN can choose the wrong magnetic order, or give one to a crystal that really has none."], "caution": "Some of these results are doubtful; see the notes after them.", "structure": {"cell": {"a": 6.435, "c": 19.469}, "sites": [["Na", "6c", 0, 0, 0.1861], ["Mn", "3a", 0, 0, 0], ["Mn", "3b", 0, 0, 0.5], ["C", "18f", 0.0284, 0.2488, 0.0608], ["N", "18f", 0.0051, 0.2863, 0.437]], "relaxed_in": "r²SCAN", "starting_structure": "a measured one from the Crystallography Open Database", "slab": {"atoms": 96, "thickness_A": 19.4, "surface_cell": {"a": 7.44, "b": 9.87, "gamma": 78.2}}}, "values": {"surface_energy_J_per_m2": 0.42, "ionisation_energy_eV": 5.75, "electron_affinity_eV": 5.31, "ionisation_energy_hse06_eV": 6.55, "electron_affinity_hse06_eV": 4.47, "gap_at_face_eV": 0.44, "tensile_surface_stress_averaged_over_directions_N_per_m": 0.3, "outer_atoms_move_out_from_slab_middle_A": {"N": 0.49}, "moment_within_spheres_of_topmost_atoms_μB": {"Mn": {"least": 0.9, "greatest": 3.88}}, "their_moment_within_spheres_in_the_crystal_μB": {"Mn": {"least": 0.78, "greatest": 4.13}}}, "ground_state": {"method": "r²SCAN", "program": "dft", "energy_above_hull_meV_per_atom": 196, "magnetic_order": "antiferromagnetic", "kind_of_order_is_decided_in_this_method": false}, "notes_on_the_results": {"notes": ["Relaxing moves Na atoms by up to 1.7 Å, so the values are of a face that has rearranged, and may no longer end as it was cut.", "The cut breaks 5.6 Mn–N (2.20 Å) and 5.6 Na–N (2.45 to 2.46 Å) bonds per nm², for the two new faces together.", "The remaining notes are on the crystal's structure and ground state.", "The magnetic order is undecided, since the lowest states are too close to rank with confidence.", "In its magnetic order, a distortion strains the crystal by up to 0.9% and shifts atoms by up to 0.04 Å, which is averaged out in the structure that is given.", "Without a U, the gap in r²SCAN of a compound with moments on an open d shell can be several times too narrow."]}, "run_times": {"this_property": ["The learned potential PET-OMat, first guess at the structure, which DFT may not use (32 atoms): 9 s on 4 vCPUs (AMD EPYC).", "The learned potential PET-OMat, screening and relaxations of candidate slabs, 5 runs: from 12 s (at most 96 atoms) to 11 min (at most 200 atoms, 5 faces) on 16 vCPUs, summing to 30 min.", "r²SCAN relaxation in a fixed cell, 12 runs (spin-polarised, cell with vacuum): from 2.6 min (64 atoms, 12 k-points, 6 steps) to 31 min (192 atoms, 4 k-points, 12 steps) on 16 vCPUs (Intel Xeon), summing to 2.3 h.", "r²SCAN single point, 16 runs (spin-polarised): from 21 s (32 atoms, 72 k-points) to 25 min (128 atoms, 20 k-points, cell with vacuum) on 16 vCPUs (Intel Xeon), summing to 2.1 h.", "r²SCAN single point with band energies, 6 runs (spin-polarised): from 15 s (32 atoms, 18 k-points, bands at 1 k-point) to 31 min (192 atoms, 9 k-points, bands at 14 k-points, cell with vacuum) on 16 vCPUs (Intel Xeon), summing to 96 min.", "HSE06 single point with band energies (32 atoms, 18 k-points, bands at 5 k-points, spin-polarised): 86 s on 16 vCPUs (Intel Xeon).", "HSE06 single point, 3 runs (64 atoms, spin-polarised, cell with vacuum): from 11 min to 16 min (both of those: 12 k-points) on 16 vCPUs (Intel Xeon), summing to 41 min.", "Together these used 115 vCPU-hours.", "These runs were for 5 cuts of its faces together."]}}